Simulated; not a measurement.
{"formula": "VSe4I", "space_group": "C2/c", "property": "Bader charges", "method": {"name": "r²SCAN+rVV10, with Bader's analysis of the density", "program": "our DFT code", "known_error": "In our tests on over 100 crystals, our DFT code's and VASP's mean charges of an element differed by 0.01 e in the median, and by about 0.3 e at most, in perchlorates, where our DFT code's match a calculation with all the electrons."}, "notes": ["Sites are numbered by element in the order of the structure's list, and are given only where an element's atoms differ by 0.05 e or more.", "A Bader charge is not an oxidation state: in a salt it's usually smaller, and in an alloy it also counts how the atoms share the space.", "Our own script averages the atoms' charges, and gives any maximum of the density on a bond between two like atoms of a non-metal or metalloid to those atoms.", "Electrons between the atoms, as in an electride, count as an atom's unless the density has a maximum there.", "The values leave out spin–orbit coupling.", "The remaining notes are on the crystal's structure and ground state.", "Without a U, r²SCAN+rVV10 can turn an insulating sulfide or selenide with moments into a metal, as r²SCAN did GaV₄S₈ in our tests, though most such metals had no gap in HSE06 either.", "r²SCAN+rVV10 can give a metal moments that are too large, or that the real one lacks, and can choose the wrong order."], "caution": "The crystal's structure or ground state is in some doubt; see the notes after the results.", "values": {"mean_charges_e": {"V": 1.38, "Se": -0.31, "I": -0.15}, "charges_of_unlike_sites_e": {"Se1": -0.33, "Se2": -0.28}, "mean_basin_volumes_Å3": {"V": 9.5, "Se": 28.4, "I": 42.2}}, "structure": {"cell": {"a": 9.969, "b": 11.06, "c": 6.329, "beta": 108.61}, "sites": [["V", "4e", 0, 0.0003, 0.25], ["Se", "8f", 0.0534, 0.1735, 0.528], ["Se", "8f", 0.1787, 0.1037, 0.0905], ["I", "4e", 0, 0.4871, 0.25]], "relaxed_in": "r²SCAN+rVV10", "starting_structure": "a calculated one from the Alexandria database"}, "ground_state": {"method": "r²SCAN+rVV10", "program": "our DFT code", "energy_above_hull_meV_per_atom": 22, "magnetic_order": "ferrimagnetic", "kind_of_order_is_decided_in_this_method": false}, "notes_on_the_results": {"notes": ["The remaining notes are on the crystal's structure and ground state.", "In its magnetic order, a distortion strains the crystal by up to 0.2% and shifts atoms by up to 0.07 Å, which is averaged out in the structure that is given."]}, "run_times": {"this_property": ["Our DFT code, r²SCAN+rVV10 single point with Bader charges (24 atoms, 144 k-points, spin-polarised): 4.3 min on 16 vCPUs (AMD EPYC)."]}}